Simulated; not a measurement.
{"formula": "CeRuS3", "space_group": "Pnma", "property": "refractive index and optical absorption", "method": {"name": "r²SCAN by independent particles, moved to HSE06's gap, without excitons, local fields, phonons or spin–orbit coupling", "program": "dft", "known_error": "In our tests on 54 crystals with direct gaps over 1.2 eV, it missed the refractive index measured below the gap by 3% on average, while Abbe numbers were about a quarter too high, and absorption near the edge was often only half the measured."}, "notes": ["The onsets share the error of HSE06's gap. In our three tests on gaps that end in an empty f level, HSE06 without spin–orbit coupling lay 0 to 1.1 eV above the measured optical gap.", "Coordinates of k are in the reciprocal axes of the conventional cell.", "The remaining notes are on the crystal's structure and ground state.", "r²SCAN leaves the 4f electron of trivalent Ce at the Fermi level, which can make an insulator a metal. A partly filled 4f shell has several states in r²SCAN, and a calculation can end in one that is up to 0.1 eV per atom above the lowest."], "caution": "Some of these results are doubtful; see the notes after them.", "structure": {"cell": {"a": 6.936, "b": 8.907, "c": 6.008}, "sites": [["Ce", "4c", 0.1152, 0.25, 0.4371], ["Ru", "4a", 0, 0, 0], ["S", "4c", 0.463, 0.25, 0.6397], ["S", "8d", 0.1856, 0.5544, 0.6591]], "relaxed_in": "r²SCAN", "starting_structure": "a guess, made by putting other elements into another crystal's structure, and relaxing or resizing it with learned potentials"}, "values": {"refractive_index_at_long_wavelengths": 4.31, "electronic_permittivity": 18.6, "refractive_index_at_589_nm": 3.08, "refractive_index_at_589_nm_by_polarisation": {"along a": 3.33, "along b": 3.08, "along c": 2.82}, "birefringence_at_long_wavelengths": 0.317, "birefringence_at_589_nm": 0.514, "abbe_number": null, "onset_of_direct_absorption_at_1_per_μm_eV": 1.15, "onset_above_band_gap_eV": 0.11, "onset_of_direct_absorption_at_10_per_μm_eV": 1.25, "direct_absorption_at_589_nm_per_μm": 45, "efficiency_of_an_ideal_solar_cell_0.5_μm_thick_by_direct_absorption_percent": 29.1}, "ground_state": {"method": "r²SCAN", "program": "dft", "energy_above_hull_meV_per_atom": 88, "magnetic_order": "none"}, "notes_on_the_results": {"notes": ["Every transition is moved up by 0.74 eV, which makes the least direct gap 1.14 eV, as in HSE06. The band gap in HSE06 is 1.04 eV, and without phonons nothing is absorbed between the two.", "The transition across r²SCAN's least direct gap, at the zone-boundary point k = (0.5, 0, 0.5), is weak: its Kane energy 2|p|²/m is 0.04 eV, as a mean over polarisations (0.11 along a, 0.00 along b and 0.00 along c). Several states lie at each end, and the Kane energy is summed over those at one end. The first transition at that point whose mean Kane energy is 1 eV or more lies 3.01 eV higher.", "The polarisations' onsets lie close together: their spread, from where one reaches 1 per μm to where all do, is 0.08 eV.", "Up to 8 eV, the mean ε₂, smoothed by 0.1 eV, has a peak of 27 at 1.6 eV.", "Light of 589 nm lies above the direct gap, so the index there is the real part of a complex one, which we haven't tested and which can change fast with the wavelength. The mean index doesn't rise from 656 nm to 486, where it is 3.65 and 3.18, so it has no Abbe number.", "Sunlight (AM1.5G) offers 46.1 mA/cm² above the band gap of 1.04 eV, of which a film 500 nm thick on a mirror, with no reflection at its front, absorbs 42.4 by direct transitions. With only the radiative loss of a perfect absorber with that gap, a film's efficiency would be 29.1%. That is as uncertain as the absorption near the edge.", "The shift exceeds the gap that it corrects, so the strength of the absorption near the edge is uncertain. r²SCAN misplaces the f levels of Ce, so the transitions from or to them are unreliable.", "Spin–orbit coupling, which is left out, narrows the band gap by 0.07 eV, and may move the onsets by as much.", "The remaining notes are on the crystal's structure and ground state.", "In r²SCAN, a gap as narrow as this crystal's is often half the real one, or less.", "Its Ce comes out tetravalent, with no moment, which is doubtful in a compound without N, O, F or Cl: in our tests Ce was trivalent in all 30 such compounds that had a gap and a measured structure, though most of their formulas ask for that. So the real crystal, if it exists, may have moments on Ce, and then a narrower gap or none, whatever the method's usual error."]}, "run_times": {"this_property": ["HSE06 single point with band energies (20 atoms, 54 k-points, bands at 10 k-points): 5.0 min on 16 vCPUs (AMD EPYC).", "r²SCAN single point with independent-particle optics (20 atoms, 96 k-points, 48-point k-mesh for the optics, 233 bands, k·p interpolation between the k-points): 77 s on 4 vCPUs (AMD EPYC).", "r²SCAN single point with independent-particle optics (20 atoms, 96 k-points, 1 k-point for the optics, 93 empty bands): 38 s on 4 vCPUs (AMD EPYC).", "Together these used 88 vCPU-minutes."]}}